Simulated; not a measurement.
{"formula": "NdHg", "space_group": "Pm-3m", "property": "magnetic moments under pressure", "method": {"name": "r²SCAN, from cells of slightly less and more volume with the shape and atoms relaxed, at 0 K", "program": "our DFT code", "known_error": "In our tests of r²SCAN on three strongly magnetic metals, the net moment's fall with pressure was within 12% of the measured one in two of them, but three times too small in YFe₂, and in 29 crystals whose d ln m/d ln V was 1 or more, another meta-GGA found no magnetic order in half, and typically differed by a factor of two in the rest; none of those tests used our PAW files with 4f in the core."}, "notes": ["The values leave out spin–orbit coupling.", "The remaining notes are on the crystal's structure and ground state.", "Nd is calculated as trivalent, with its 4f electrons held in the core, so their moment and levels are left out. Its PAW file is pslibrary's, regenerated with an added f projector that was set by agreement with VASP.", "The ground state's values with spin–orbit coupling are our DFT code's without it, plus the changes that VASP finds in r²SCAN, since our DFT code can't add it with our PAW files that hold 4f electrons in the core."], "caution": "The crystal's structure or ground state is in some doubt; see the notes after the results.", "structure": {"cell": {"a": 3.812}, "sites": [["Nd", "1a", 0, 0, 0], ["Hg", "1b", 0.5, 0.5, 0.5]], "relaxed_in": "r²SCAN", "starting_structure": "a measured one from the Crystallography Open Database"}, "values": {"log_moment_slope_with_log_volume": 0.43, "hydrostatic_bulk_modulus_GPa": 62.2}, "ground_state": {"method": "r²SCAN", "program": "our DFT code", "energy_above_hull_meV_per_atom": 0, "magnetic_order_without_4f_moments": "ferromagnetic"}, "notes_on_the_results": {"notes": ["With 2% less and more volume (steps of 0.02 in ln V), and the shape and atoms relaxed, in the same magnetic order, the pressure changes by +1.30 and −1.19 GPa, which is a bulk modulus of 62.2 GPa.", "The integral of the spin density's size, which is 0.24 μB per atom, changes by −0.78% when squeezed and by +0.93% when stretched, so d ln m/d ln V is 0.43. The net moment changes by −0.004 and +0.004 μB per formula unit.", "The remaining notes are on the crystal's structure and ground state.", "DFT often gives a metal weak moments, outside its 4f shells, that the real one lacks, so this one's may not be real."]}, "run_times": {"this_property": ["Our DFT code, r²SCAN relaxation in a fixed cell, 3 runs (2 atoms, 4,000 k-points, spin-polarised, 1 step): 16 to 17 s each on 4 vCPUs (AMD EPYC), summing to 49 s."]}}